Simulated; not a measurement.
{"formula": "LiLaNpO5", "space_group": "C2/c", "property": "magnetic ground state among collinear orders", "method": {"name": "r²SCAN+U (U = 1 eV on Np)", "program": "dft", "known_error": "Our tests don't give its error for the magnetic order of a compound of Np or Pu, and it can choose the wrong order, or give one to a crystal that really has none."}, "notes": ["The moments are spins alone, and a site's is that within a sphere whose radius is about 0.4 of its atom's shortest bond.", "A label such as O2 counts that element's sites, in the structure's order.", "The values with spin–orbit coupling rest on a further run, with no atom moved and the spins started along c. All the others leave it out. A small change in an actinide's spin doesn't show that the coupling matters little.", "The moments on neptunium are the spins alone, without the orbital moment, which opposes the spin and is usually as large or larger. The real moments on neptunium, and their order, may be quite different, or they may vanish.", "With spin–orbit coupling a gap in r²SCAN+U is usually too narrow, so it needn't be nearer the real one than the gap without."], "caution": "Some of these results are doubtful; see the notes after them.", "structure": {"cell": {"a": 6.884, "b": 9.516, "c": 8.05, "beta": 116.66}, "sites": [["Li", "4e", 0, 0.0629, 0.25], ["La", "4e", 0, 0.4182, 0.25], ["Np", "4c", 0.25, 0.25, 0], ["O", "4e", 0, 0.6657, 0.25], ["O", "8f", 0.0298, 0.2063, 0.0866], ["O", "8f", 0.2425, 0.4496, 0.0962]], "relaxed_in": "r²SCAN+U (U = 1 eV on Np)", "starting_structure": "a calculated one from the Alexandria database"}, "values": {"magnetic_order": "antiferromagnetic", "kind_of_order_is_decided_in_this_method": true, "net_moment_μB_per_formula_unit": 0.0, "site_moments_μB": {"Np": [0.99, -0.99], "O2": [0.05, -0.05], "O3": [0.05, -0.05]}, "with_spin_orbit": {"sizes_of_spin_moments_μB": {"Np": 0.92}}, "without_it_on_the_same_k_points": {"sizes_of_spin_moments_μB": {"Np": 0.99}}, "list_of_orders": [{"order": "spins opposed in all of the Np–Np pairs at 3.95 Å and all at 5.87 Å", "energy_meV_per_magnetic_atom": -1.4}, {"order": "the ground state's order (spins opposed in all of the Np–Np pairs at 3.95 Å and none at 5.87 Å)", "energy_meV_per_magnetic_atom": -1.2}, {"order": "spins opposed in all of the Np–Np pairs at 3.95 Å and half at 5.87 Å", "energy_meV_per_magnetic_atom": -1.1}, {"order": "spins opposed in half of the Np–Np pairs at 3.95 Å and all at 5.87 Å", "energy_meV_per_magnetic_atom": -0.7}, {"order": "parallel spins", "energy_meV_per_magnetic_atom": 0}]}, "ground_state": {"method": "r²SCAN+U", "program": "dft", "energy_above_hull_meV_per_atom": 42}, "notes_on_the_results": {"notes": ["By their coarse meshes of k-points, the list's energies can be several meV off.", "Spins are opposed in all of the Np–Np pairs at 3.95 Å. The spins form alternating (001) layers, 3.6 Å apart.", "This is the lowest state found from nine collinear starts. The list's distances and energies, per Np, are from rougher runs with fewer k-points, on the structure relaxed from parallel spins. With the full k-points, and relaxed only where that promised a gain, this state lies 1.2 meV per Np below parallel spins. Relaxing this order promised next to no gain, so its structure is the one to which the parallel start relaxed. The order that is lowest in the list has no final run to set against this one, so the pattern of the opposed spins is in doubt. The list leaves out further states, from −0.6 up.", "The electrons with a U may settle in several states, and this is the lowest that a search found in this cell."]}}